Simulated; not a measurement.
{"formula": "V2O4F", "space_group": "Cc", "property": "band gap", "method": {"name": "HSE06, without phonons or spin–orbit coupling", "program": "dft", "known_error": "In our tests on seven magnetic oxides of Ti or V, HSE06's gap was 0.9 to 2.2 eV wider than the measured one."}, "notes": ["Whether the gap is direct is judged in the zone of the magnetic cell, which is twice as large as the crystal's primitive cell and folds its bands.", "Excitations within a partly filled d shell can absorb light far below this gap.", "The remaining notes are on the crystal's structure and ground state.", "r²SCAN+U can choose the wrong magnetic order, or give one to a crystal that really has none.", "A U can give moments to a compound with one d electron that really has none, as it does the metal SrVO₃, and VO₂, whose ions really pair."], "values": {"band_gap_eV": 2.78, "gap_type": "indirect", "least_direct_gap_eV": 2.85, "sizes_of_the_largest_moments_within_atomic_spheres_μB": {"V": 0.71, "O": 0.11}}, "structure": {"cell": {"a": 6.966, "b": 8.7, "c": 7.202, "beta": 114.46}, "sites": [["V", "4a", 0, 0.0245, 0], ["V", "4a", 0.004, 0.3373, 0.728], ["O", "4a", 0.0051, 0.0544, 0.2252], ["O", "4a", 0.2085, 0.4473, 0.8687], ["O", "4a", 0.3005, 0.0581, 0.0699], ["O", "4a", 0.4285, 0.2789, 0.3713], ["F", "4a", 0.0853, 0.2072, 0.5765]], "relaxed_in": "r²SCAN+U (U = 1 eV on V)", "starting_structure": "a calculated one from the Alexandria database"}, "ground_state": {"method": "r²SCAN+U", "program": "dft", "energy_above_hull_meV_per_atom": 61, "band_gap_eV": 1.36, "magnetic_order": "antiferromagnetic"}, "run_times": {"this_property": ["HSE06 single point with band energies (28 atoms, 24 k-points, bands at 6 k-points, spin-polarised): 2.9 min on 16 vCPUs (AMD EPYC)."]}}